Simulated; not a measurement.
{"formula": "Cs2SrV2O7", "space_group": "C2/c", "property": "spin–orbit splittings at the band edges", "method": {"name": "r²SCAN with spin–orbit coupling", "program": "dft", "known_error": "In our tests on 11 semiconductors with no atom heavier than tellurium, r²SCAN's split-off energies were typically 5% under the measured ones (in Carrier and Wei, arXiv:cond-mat/0403409), while its gaps are usually too narrow, and its spin splittings have had only one test against measurement (Sakano et al., arXiv:1205.3005)."}, "notes": ["The bands, and so the gap, were made self-consistent with spin–orbit coupling, with no atom moved.", "The crystal has an inversion, which with time reversal keeps every level twofold, so no band's spins are split.", "Coordinates of k are in the reciprocal axes of the conventional cell.", "The remaining notes are on the crystal's structure and ground state.", "In a chromate or an alkali metal's vanadate, the gap in r²SCAN can be too wide, as four were by 15 to 23% in our tests."], "structure": {"cell": {"a": 10.845, "b": 6.197, "c": 14.414, "beta": 107.3}, "sites": [["Cs", "8f", 0.1514, 0.2212, 0.6667], ["Sr", "4c", 0.25, 0.25, 0], ["V", "8f", 0.0276, 0.2693, 0.3691], ["O", "4e", 0, 0.1499, 0.25], ["O", "8f", 0.1029, 0.4905, 0.8743], ["O", "8f", 0.1192, 0.304, 0.1143], ["O", "8f", 0.1179, 0.0896, 0.4471]], "relaxed_in": "r²SCAN", "starting_structure": "a guess, made by putting other elements into another crystal's structure, and relaxing or resizing it with learned potentials"}, "values": {"r²SCAN_gap_without_the_coupling_eV": 3.92, "r²SCAN_gap_with_the_coupling_eV": 3.92, "valence_top_at": "near k = (0, 0.06, 0)", "conduction_bottom_at": "zone-boundary point k = (1, 0, 0)", "valence_spin_splitting_meV": 0, "valence_spin_splitting_coefficient_α_eV_Å": 0, "conduction_spin_splitting_meV": 0, "conduction_spin_splitting_coefficient_α_eV_Å": 0}, "ground_state": {"method": "r²SCAN", "program": "dft", "energy_above_hull_meV_per_atom": 0, "magnetic_order": "none"}, "notes_on_the_results": {"notes": ["Without the coupling, neither edge is a threefold level that lies clear of the other bands, so no split-off energy is given."]}, "run_times": {"this_property": ["r²SCAN+SOC single point with band energies (24 atoms, 24 k-points, with a search for the band edges over many further k-points): 27 s on 16 vCPUs (Intel Xeon)."]}}